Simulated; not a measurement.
{"formula": "CuGaS2", "space_group": "I-42d", "property": "a calculation that gave no result", "of": "the optical frequencies, with the atoms that move in each", "method": {"name": "lattice dynamics at Γ, starting from the crystal as relaxed in LAK", "program": "VASP 6.6.1", "in_general": "The harmonic frequencies at the zone centre of the primitive cell are calculated in the ground state's own method and magnetic order, for a metal or an insulator. They leave out the longitudinal shift, anharmonicity and the rest of the zone, so they can't show that a crystal is stable. Against 15 or more crystals' measurements, r²SCAN's and HSE06's highest frequency was typically 2 or 3% off, more if soft. Our DFT code gives the force constants, or VASP the forces on displaced atoms, from which our own scripts take them. The scripts impose the crystal's symmetry and the acoustic sum rule, and find the modes."}, "notes": ["Its times may leave out other runs that it had begun."], "structure": {"cell": {"a": 5.416, "c": 10.634}, "sites": [["Cu", "4a", 0, 0, 0], ["Ga", "4b", 0, 0, 0.5], ["S", "8d", 0.2551, 0.25, 0.125]], "relaxed_in": "LAK", "starting_structure": "a measured one from the Crystallography Open Database"}, "notes_on_the_results": {"notes": ["VASP's forces in the displaced cells contradict one another, since two force constants that have to be equal differ by 6.6 eV/Å²."]}, "run_times": {"this_calculation": ["VASP, LAK forces in one displaced cell for Γ phonons, 7 runs (8 atoms, 147 k-points): 2.1 to 4.5 min each on 16 vCPUs, summing to 22 min."]}}